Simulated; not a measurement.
{"step": "HCl* + O* → OH* + Cl*", "covered_by": "O*, 20 in the cell, or 13.7 a nm²", "face": "θ-CuAl₂(001)", "about": "Part of a network of reactions for the thermal atomic layer deposition of CuAl2 on itself. The slab was cut from the crystal at rev-vdW-DF2's lattice (a = 6.044, c = 4.870 Å), and is 7.1 Å thick, with its lowest 55% of atoms held and Al outermost. In rev-vdW-DF2 it had the lowest surface energy of 29 endings of 9 low-index faces that aren't polar, each in its smallest cell, at chemical potentials midway between those of the film's equilibria with its two neighbouring solids. In rev-vdW-DF2's tests of this slab with Cl, CO and an adatom, a finer k-mesh than the energies' moved an energy of adsorption by up to 0.07 eV (5.8%), a wider cell (where the site was the same) by 0.02 eV (1.8%), and more held layers by 0.10 eV (8.0%), where the percentages are of those energies' mean size. The film is taken to be this form of the crystal, though it may grow in another, or be amorphous.", "method": "Plane-wave PAW DFT in our DFT code. rev-vdW-DF2 made the structures and vibrations, from starts that learned potentials proposed, and r²SCAN+rVV10, optB88-vdW and RPBE are single points on those structures. optB88-vdW is close kin to rev-vdW-DF2, so their agreement shows little. RPBE has no dispersion, so it binds large fragments too weakly, to the slab and to each other. A star marks what is adsorbed. Energies are electronic, with no zero-point energy unless they say so. PET-MAD ran with D3 dispersion. The slab is Al64Cu24, with its lowest 48 atoms held, in a cell of 1.46 nm² by 25 Å, with a dipole correction. Its k-mesh is 3×3 for structures and 3×3 for energies, which are extrapolated from a Gaussian smearing of 0.2 eV. Each energy had a search for lower electronic states. rev-vdW-DF2's also tested for a magnet, and the other methods have spin only where it found one. In a bond or a structure the slab's atoms are marked (s) and the layer's (l), and z is from the slab's highest atom under the layer alone. Atoms count as bonded within 1.22 times the sum of their covalent radii plus 0.1 Å, and hollows of different stacking aren't told apart. Wavenumbers are with the slab held still, so by the reduced mass the stretch of a bond to one of its atoms is too low, by up to about half where that atom is much the lighter. The layer is held still too, so the stretch of a heavy atom's bond to one of its light atoms can be several times too low. The layer's copies are spectators, and whatever the equation names is added to them. Every structure has that same count, which stay whole on the slab but are arranged anew, and its energy is taken against the layer alone, as its own search arranged it, which needn't be the lowest way. What is added can squeeze the spectators into the rest of a small cell, which can cost more than on a wide face at this coverage. Only a metal atom that is added, bare or in a complex, may bond to spectators, and not if one of its ligands is their like. Any other bond to one counts as another species, and so as another step. Whether such a layer would form, or last at a process's temperature, isn't tested here. Each reactant and product is at its lowest found, in a cell of its own with the whole layer.", "the_layer_alone_in_rev-vdW-DF2": {"copies_by_their_bonds": {"O to 3 Al": 12, "O to 2 Al and 1 Cu": 6, "O to 2 Al": 2}, "copies_under_a_slab_atom": 3, "it_rebuilds_the_face": "It moves atoms of the slab by up to about 1.8 Å."}, "search": "The learned potential PET-MAD began 18 scans and 40 guesses with the bonds half made, tried tops in 96 further arrangements of the spectators, and refined the lowest. Another search began from a low pose of HCl* that DFT had relaxed. DFT tried only the lowest few paths, and a lower one may exist. Moves between sites, of the spectators too, are taken to be faster than the step.", "known_errors": ["Against 15 barriers of small molecules on Ru, Rh, Ir and NiAl, derived from measurements (three are those of functionals that match molecular beams, one of them RPBE), the mean absolute error was 0.41 eV (46% of the mean size) in rev-vdW-DF2, 0.50 (55%) in r²SCAN+rVV10, 0.35 (39%) in optB88-vdW and 0.16 (18%) in RPBE. On average rev-vdW-DF2 put the 7 from the gas 0.56 eV (77%) too low, the 5 splittings on the surface 0.29 eV (31%) too low and the 3 recombinations 0.28 eV (22%) too high. In rev-vdW-DF2, 29 differences between them of over 0.2 eV (0.87 on average) were 58% off, and 86% had the right sign. So rev-vdW-DF2 missed our pass mark (0.2 eV and 25%, with differences under 50% off and 85% right in sign). RPBE met it. Trends between faces are barely tested. No measured case had a halogen, a precursor or a large ligand, or was on Mo or a silicide.", "That check is of clean faces. Among spectators only two values were checked, water's binding among O on Ru and CO's barrier to burning among O on Rh (with 0.44 of a layer, against the measured 0.5), and the mean absolute error was 0.18 eV (20% of the mean size) in rev-vdW-DF2, 0.33 (37%) in r²SCAN+rVV10, 0.18 (21%) in optB88-vdW and 0.27 (30%) in RPBE. These are too few for a pass.", "A lower arrangement may exist. A fragment that is no step's reactant has seldom had such a start.", "Of 161 random states and tops on covered faces, a search twice as long from another seed found one lower by over 0.1 eV for 29 (18%), by 1.12 eV at most, and only a higher one for 25. It found one for 1 of the 2 that had none.", "In 14 random cases with no spin in the narrower cells, VASP's r²SCAN+rVV10 gave the saddles' heights over their two ends within 0.008 eV of this program's on average (1.0% of their mean size), and 0.04 eV at worst."], "outcome": "The top is a saddle that was converged on DFT's forces, with a negative curvature along its mode. DFT relaxations from its two sides gave the structures before and after it. Those could stop at 0.05 eV/Å, so either may be a shelf and no true minimum.", "top_above_the_reactants_eV": {"covered": {"rev-vdW-DF2": 0.03, "r²SCAN+rVV10": 0.05, "optB88-vdW": 0.02, "RPBE": 0.07, "range": "0.05 eV, of values near zero (0.03 eV without RPBE)"}}, "top_above_the_products_eV": {"covered": {"rev-vdW-DF2": 2.35, "r²SCAN+rVV10": 2.18, "optB88-vdW": 2.55, "RPBE": 2.93, "range": "0.75 eV, 30% of their mean size (0.37 eV without RPBE)"}}, "reaction_energy_eV": {"covered": {"rev-vdW-DF2": -2.32, "r²SCAN+rVV10": -2.13, "optB88-vdW": -2.53, "RPBE": -2.86, "range": "0.73 eV, 30% of their mean size (0.40 eV without RPBE)", "signs": "agree"}}, "rates": {"about": "By transition-state theory, at kT/h over the highest in free energy of the top and the two sides, with no tunnelling, diffusion or count of equivalent paths. Where two fragments meet, a constant is per site, and is to be multiplied by both coverages. The adsorbate's atoms vibrate harmonically on a rigid slab, with imaginary modes and those under 50 cm⁻¹ raised to that, which understates the entropy of what is loosely bound. They leave out the layer's own vibrations and the entropy of its arrangements.", "°C": [200, 300, 400], "forward": {"rev-vdW-DF2_zero_point_change_to_the_top_eV": -0.02, "rev-vdW-DF2_prefactor_over_the_top_at_300_°C_per_s": "6.6e+11", "log10_rate_constant_per_s": {"rev-vdW-DF2": [11.7, 11.8, 11.8], "r²SCAN+rVV10": [11.6, 11.6, 11.6], "optB88-vdW": [11.9, 11.9, 11.9], "RPBE": [11.4, 11.4, 11.5], "range": [0.5, 0.5, 0.4], "range_without_RPBE": [0.3, 0.3, 0.3]}}, "backward": {"rev-vdW-DF2_zero_point_change_to_the_top_eV": -0.13, "rev-vdW-DF2_prefactor_over_the_top_at_300_°C_per_s": "4.9e+12", "log10_rate_constant_per_s": {"rev-vdW-DF2": [-11.0, -6.9, -3.9], "r²SCAN+rVV10": [-9.1, -5.3, -2.6], "optB88-vdW": [-13.1, -8.6, -5.4], "RPBE": [-17.1, -11.9, -8.3], "range": [8.0, 6.6, 5.7], "range_without_RPBE": [4.0, 3.3, 2.8]}}}, "in_rev-vdW-DF2": {"apart": {"HCl*": "it lies clear of the slab", "O*": "O to 3 Al", "Cl*": "Cl to 2 Al", "OH*": "O to 2 Al"}, "along_the_path": {"before": {"eV_against_the_top_on_the_structures_mesh": -0.01, "parting_Cl1–H2_Å": 1.34, "forming_H2–O3_Å": 1.93, "bonded": "Cl to 1 Al; O to 3 Al"}, "top": {"eV_against_the_top_on_the_structures_mesh": 0.0, "parting_Cl1–H2_Å": 1.41, "forming_H2–O3_Å": 1.6, "bonded": "Cl to 1 Al; O to 3 Al"}, "after": {"eV_against_the_top_on_the_structures_mesh": -0.71, "parting_Cl1–H2_Å": 2.99, "forming_H2–O3_Å": 0.98, "bonded": "Cl to 1 Al; O to 2 Al"}}, "at_the_top": {"bonds_to_the_slab_Å": {"Cl1–Al(s)": [2.51], "O3–Al(s)": [1.9, 1.96, 1.97]}, "own_bonds_Å": {"Cl1–H2": 1.41}, "bader_charge_e": -1.74, "bader_charges_e": {"Cl1": -0.49, "H2": 0.41, "O3": -1.66}, "work_function_eV": {"the_layer_alone": 4.27, "with_it": 4.54}, "wavenumbers_cm-1": "73 92 134 293 355 450 854 913 1508", "to_the_nearest_spectators_Å": ["O3–O(l) 2.67", "Cl1–O(l) 2.99", "Cl1–O(l) 3.00"], "structure_Å": "Cl1 0.00 0.00 1.58; H2 -0.84 -0.77 0.76; O3 -1.60 -1.47 -0.47; Al(s) 0.88 0.97 -0.56; Al(s) -0.06 -2.15 -1.34; Al(s) -2.87 -2.87 -1.00; Al(s) -2.35 0.20 -1.20; O(l) -4.23 -1.73 -0.88; O(l) 1.00 -0.71 -1.14; O(l) -0.89 1.20 -1.01"}}, "notes": ["On the clean face's lowest proposed path DFT found no saddle, as it only falls towards the products, so there is no top to compare."], "doubts": ["Some of these results are doubtful; see the notes after them."], "notes_on_the_results": {"doubts": ["HCl*, with the layer, moves an atom of the slab by about 1.99 Å, so it doesn't simply lie on the face as that was cut.", "In rev-vdW-DF2 2 of 6 starts of HCl* didn't stay as they were. The lowest of those became Cl* + H*, 1.41 eV below the given state, which may be short-lived.", "O*, with the layer, moves an atom of the slab by about 1.82 Å, so it doesn't simply lie on the face as that was cut.", "Cl*, with the layer, moves an atom of the slab by about 2.35 Å, so it doesn't simply lie on the face as that was cut.", "OH*, with the layer, moves an atom of the slab by about 2.32 Å, so it doesn't simply lie on the face as that was cut.", "On a rigid slab the saddle has no imaginary mode, so its lowest one is left out of the rates.", "The top, with the layer, moves an atom of the slab by about 1.62 Å, so it doesn't simply lie on the face as that was cut."]}, "run_times": ["a search for a fragment's layers with the learned potential PET-MAD (120 atoms): 2,505 s on 16 vCPUs (AMD EPYC).", "anneals by molecular dynamics, and relaxations with a learned potential, and not DFT (108 atoms): 103 s on one shared H100.", "relaxations with a learned potential, and not DFT (108 atoms): 1 s on one shared H100.", "rev-vdW-DF2 relaxation of a slab in our DFT code, 5 runs (108 atoms): 88 to 1,204 s each on 16 vCPUs (AMD EPYC, Intel Xeon).", "rev-vdW-DF2 single point on a slab in our DFT code, with a search for lower electronic states, 4 runs (108 to 111 atoms): 48 to 556 s each on 16 vCPUs (AMD EPYC, Intel Xeon).", "a search for a fragment's poses with the learned potential PET-MAD (90 atoms): 211 s on 16 vCPUs (AMD EPYC).", "a search for a step's saddles with the learned potential PET-MAD, 3 runs (91 to 111 atoms): 2,012 to 2,534 s each on 16 vCPUs (AMD EPYC).", "a search for a fragment's poses among spectators with the learned potential PET-MAD (110 atoms): 832 s on 16 vCPUs (Intel Xeon).", "rev-vdW-DF2 search for a saddle and its ends in our DFT code, with the learned potential PET-MAD choosing the steps, 2 runs (111 atoms): 3,722 to 7,071 s each on 16 vCPUs (AMD EPYC).", "r²SCAN+rVV10 single point on a slab in our DFT code, with a search for lower electronic states, 2 runs (108 to 111 atoms): 177 to 229 s each on 16 vCPUs (AMD EPYC, Intel Xeon).", "optB88-vdW single point on a slab in our DFT code, with a search for lower electronic states, 2 runs (108 to 111 atoms): 57 to 81 s each on 16 vCPUs (AMD EPYC, Intel Xeon).", "RPBE single point on a slab in our DFT code, with a search for lower electronic states, 2 runs (108 to 111 atoms): 40 to 76 s each on 16 vCPUs (AMD EPYC, Intel Xeon).", "rev-vdW-DF2 force constants of an adsorbate by finite differences in our DFT code (111 atoms): 460 s on 16 vCPUs (AMD EPYC)."]}